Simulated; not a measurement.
{"formula": "YbAs2O6", "space_group": "P-31m", "property": "relaxed structure and formation energy", "method": {"name": "r²SCAN", "program": "dft", "known_error": "On oxides and halides in our tests, it missed measured formation enthalpies by 0.07 eV per atom and volumes by 1% on average. Its competing phases and elements may have used any of our builds. Put on one zero, their energies agreed within 0.13 meV per atom in nine of ten, but about one magnetic run in fifty ended in another state."}, "notes": ["A learned potential took the relaxation's first steps, and DFT finished it. No distortion of lower symmetry was looked for, except any that an order of spins or orbitals brings, so the crystal may be unstable against one.", "The values with spin–orbit coupling rest on a further run, with no atom moved and the spins started along c. All the others leave it out.", "The hull is built from a list of measured and predicted phases of these elements, in the same method. Most of those were relaxed by a learned potential and then loosely by DFT, which in a few left the potential's cell as it was.", "The formation energy is relative to fcc Yb, black As (not its usual form) and O₂ molecules.", "r²SCAN binds trivalent Yb too weakly, by about 0.6 eV for each Yb atom beyond its usual error, and divalent YbCl₂ by 0.4, in our tests against measurement.", "r²SCAN can give a metal moments that are too large, or that the real one lacks, and can choose the wrong order."], "caution": "Some of these results are doubtful; see the notes after them.", "values": {"formation_energy_eV_per_atom": -1.906, "energy_above_hull_meV_per_atom": 107, "cohesive_energy_eV_per_atom": 4.66, "band_gap_eV": 0.0, "states_at_fermi_level_per_eV_per_atom": 0.33, "unenhanced_sommerfeld_coefficient_mJ_per_K2_per_mol_of_atoms": 0.77, "density_g_per_cm3": 6.64, "volume_Å3_per_atom": 11.63, "magnetic_order": "antiferromagnetic", "kind_of_order_is_decided_in_this_method": false, "net_moment_μB_per_formula_unit": 0.0, "formation_energy_with_spin_orbit_eV_per_atom": -1.905, "band_gap_with_spin_orbit_eV": 0.0, "states_at_fermi_level_with_spin_orbit_per_eV_per_atom": 0.47, "dimensions_of_bonding": 3, "is_polar": false, "nearest_neighbours_Å": {"As–O": 1.86, "Yb–O": 2.36}, "neighbours": {"Yb": "6 O at 2.36 Å [YbO₆ octahedron, angles 85 to 95°]", "As": "6 O at 1.86 Å [AsO₆ octahedron, angles 81 to 97°]", "O": "2 As at 1.86 Å (99° apart) and 1 Yb at 2.36 Å"}, "lowest_mixture_of_other_formulas": [{"formula": "YbAsO4", "space_group": "I4_1/amd", "share_of_atoms": 0.667, "formation_energy_eV_per_atom": -2.401, "structure_is_from": "the Materials Project"}, {"formula": "AsO2", "space_group": "Pnma", "share_of_atoms": 0.333, "formation_energy_eV_per_atom": -1.238, "structure_is_from": "the Materials Project"}], "energy_above_that_mixture_meV_per_atom": 107}, "structure": {"cell": {"a": 4.898, "c": 5.038}, "sites": [["Yb", "1a", 0, 0, 0], ["As", "2d", "1/3", "2/3", 0.5], ["O", "6k", 0.3757, 0, 0.2944]], "relaxed_in": "r²SCAN", "before_relaxation": {"source": "a calculated one from the Alexandria database", "space_group": "P-31m", "cell": {"a": 4.904, "c": 5.063}, "sites": [["Yb", "1a", 0, 0, 0], ["As", "2d", "1/3", "2/3", 0.5], ["O", "6k", 0.3757, 0, 0.2925]]}}, "notes_on_the_results": {"notes": ["The states at the Fermi level are averaged over about 0.1 eV. Its bands overlap so little that this average may be what gives it most of them, so they and the Sommerfeld coefficient are only rough.", "Through its 6 O, Yb shares corners with 12 As. Through its 6 O, As shares edges with 3 As, and corners with 6 Yb.", "Another structure of this formula, one built by analogy with a form of SrAs₂O₆, in space group P6_3/mcm, lies 2 meV per atom above the crystal, which counts as a tie, and has nearly the same volume.", "The relaxed crystal is itself among the listed phases, one built by analogy with a form of CaAs₂O₆.", "The magnetic order is undecided, since the lowest states are too close to rank with confidence.", "Any gap is under 0.05 eV, as the valence and conduction bands touch or nearly do. r²SCAN puts ytterbium's filled 4f states too high, which often closes a gap. In that functional the crystal's electrons nearly fill whole bands, so the real one may well be a semiconductor.", "Spin–orbit coupling takes its largest spin moment from 0.18 to 0.08 μB.", "Its moment on Yb probably comes from its 4f states lying too high, since divalent Yb has none."]}, "run_times": {"relaxation_and_ground_state": ["The learned potential PET-MAD, first guess at the structure, which DFT may not use (9 atoms): 10 s on 4 vCPUs (Intel Xeon).", "r²SCAN single point, 9 runs: from 8 s (9 atoms, 5×5×5 k-mesh, spin-polarised, light settings) to 20 s (9 atoms, 10×10×10 k-mesh) on 4 vCPUs (Intel Xeon), summing to 2.0 min.", "r²SCAN single point, 5 runs (spin-polarised): from 4 s (18 atoms, 96 k-points, light settings) to 22 s (18 atoms, 500 k-points) on 16 vCPUs, summing to 65 s.", "r²SCAN relaxation (9 atoms, 448 k-points, spin-polarised, 6 steps): 31 s on 16 vCPUs (AMD EPYC).", "r²SCAN relaxation, 3 runs (9 atoms): from 5 s (10×10×10 k-mesh, 4 steps) to 56 s (384 k-points, spin-polarised, 7 steps) on 16 vCPUs, summing to 93 s.", "r²SCAN single point (9 atoms, 5×5×5 k-mesh, spin-polarised, light settings): 55 s on 4 vCPUs (Intel Xeon).", "r²SCAN single point with band energies (18 atoms, 500 k-points, bands at 324 k-points, spin-polarised): 74 s on 16 vCPUs (Intel Xeon).", "r²SCAN single point with density of states (18 atoms, 96 k-points, 768-point k-mesh for the density of states, spin-polarised): 86 s on 16 vCPUs (Intel Xeon).", "r²SCAN+SOC single point with density of states (18 atoms, 96 k-points, 768-point k-mesh for the density of states): 17 min on 16 vCPUs (Intel Xeon).", "Together these used 6.4 vCPU-hours."]}}